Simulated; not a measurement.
{"material": "amorphous Si₉₁O₉ at 2.122 g/cm³", "nominal_atomic_percent": {"O": 9.0, "Si": 91.0}, "how_its_cells_were_made": "Learned potentials (NEPs) cooled 6 melts of about 100 atoms (starting temperature 2300 to 2700 K) at 4.1 to 19 K/ps, at the stated density. Of several coolings of each, the amorphous one of lowest energy was annealed by the learned potential PET-MAD. The amorphous ones were 4 from NEP89 and 2 from the NEP fitted to PBEsol. VASP, in r²SCAN+rVV10 without spin, then relaxed each glass's atoms at 0 K. Springs hindered gas molecules from forming while it was hot. The density is an input. So fast a quench leaves far more dangling bonds than a real film has, and the composition may really crystallise or unmix.", "cell": "Number 2 of 6. One cell's values scatter about the glass's.", "atoms_in_the_cell": {"O": 9, "Si": 91}, "structure": {"method": "A learned potential's quench, last relaxed in r²SCAN+rVV10 by our DFT code.", "cubic_cell_side_angstrom": 12.831, "positions_angstrom": {"O": [[9.16, 7.18, 1.35], [7.85, 9.33, 0.43], [11.09, 7.54, 3.23], [11.54, 7.16, 0.54], [11.02, 2.78, 2.86], [10.33, 11.88, 9.39], [10.78, 5.2, 2.07], [0.51, 8.49, 12.04], [8.45, 10.89, 11.04]], "Si": [[1.48, 6.19, 8.59], [10.9, 4.3, 9.31], [3.23, 11.12, 2.07], [5.65, 5.94, 0.47], [10.78, 4.3, 3.43], [2.17, 7.74, 6.94], [5.06, 8.77, 9.66], [7.91, 12.74, 2.96], [1.52, 5.41, 12.39], [3.22, 7.83, 1.99], [11.82, 12.26, 2.37], [1.09, 1.9, 4.25], [2.6, 6.57, 10.61], [1.52, 3.89, 8.09], [1.98, 8.83, 11.36], [7.8, 11.89, 6.03], [1.37, 11.0, 5.31], [8.72, 9.36, 3.68], [5.28, 5.97, 7.57], [1.32, 3.82, 5.65], [1.92, 12.53, 9.93], [3.35, 5.77, 0.94], [1.1, 0.42, 6.13], [8.54, 4.94, 9.75], [12.13, 1.07, 7.49], [4.69, 7.94, 3.78], [6.6, 5.45, 11.22], [11.07, 12.26, 0.02], [6.69, 4.65, 3.62], [11.69, 1.5, 3.72], [11.23, 11.8, 7.99], [0.32, 8.98, 6.07], [5.71, 12.58, 8.8], [3.88, 6.75, 5.69], [1.58, 2.93, 12.51], [6.98, 8.84, 8.41], [6.96, 10.85, 4.09], [4.5, 0.02, 6.78], [7.35, 11.07, 8.12], [1.02, 8.42, 2.49], [10.58, 1.48, 5.82], [0.28, 1.26, 11.23], [9.85, 7.11, 6.94], [8.62, 7.27, 9.09], [11.02, 5.13, 7.07], [3.26, 4.71, 4.76], [7.54, 10.74, 12.42], [3.53, 4.08, 2.51], [12.38, 9.79, 8.18], [8.74, 11.88, 9.74], [4.69, 10.28, 3.94], [6.37, 6.82, 2.58], [2.65, 0.77, 7.91], [8.52, 12.8, 0.61], [5.19, 3.59, 5.31], [8.07, 8.33, 1.74], [12.32, 5.17, 5.06], [5.69, 3.27, 2.01], [0.31, 7.39, 0.42], [10.1, 11.98, 5.89], [8.57, 7.24, 4.98], [4.63, 0.79, 12.12], [4.2, 12.03, 10.55], [3.33, 9.47, 8.05], [5.17, 1.33, 4.9], [8.73, 2.9, 6.19], [1.54, 10.23, 9.46], [7.18, 7.18, 6.85], [10.07, 11.34, 3.65], [5.24, 10.17, 11.6], [12.05, 6.27, 8.93], [4.87, 6.46, 9.88], [5.43, 3.66, 7.64], [3.74, 0.47, 1.44], [5.67, 0.96, 2.63], [12.61, 2.6, 9.24], [5.77, 3.5, 12.37], [2.21, 2.2, 2.0], [7.5, 1.18, 5.1], [10.65, 6.79, 1.82], [8.78, 4.74, 4.62], [3.5, 2.85, 8.84], [6.95, 1.4, 12.09], [10.77, 8.18, 8.82], [7.65, 3.15, 8.36], [3.69, 2.8, 11.35], [1.01, 10.87, 2.92], [12.48, 7.47, 4.21], [7.47, 1.12, 9.76], [3.53, 9.53, 0.31], [3.65, 10.8, 6.03]]}}, "density": {"method": "It's an input.", "g_per_cm3": 2.12}, "pressure": {"method": "The static pressure at that density, in r²SCAN+rVV10 by our DFT code.", "known_error": "It was within 1.5 GPa of VASP's in 19 films. It depends on the quench, and isn't a prediction of a deposited film's stress.", "gpa": -2.1}, "thermal_conductivity": {"method": "Calculated by the harmonic theory of Allen and Feldman, in r²SCAN+rVV10 without spin, by our plane-wave PAW DFT code. That relaxed the cell's atoms again at its volume, to 0.003 eV/Å, and found its force constants by perturbation theory, at 500 eV and the k-point (¼, ¼, ¼). They were interpolated to 4×4×4 wavevectors. The long-ranged forces of the Born charges are left out in this cell, where the filled and empty levels at that k-point, which may be a defect's, lie within 0.5 eV, and the levels there are smeared by 0.05 eV. A mode's diffusivity sums its couplings to the others by the heat flux, and we gave that sum's delta function a Gaussian's standard deviation of 1 meV, which is four spacings of the lower half of the modes. The modes have Bose–Einstein statistics, and the structure is frozen at every temperature. Anharmonicity, the long free paths of sound waves, any electrons' heat and a film's interfaces are left out.", "known_error": "It failed its check, and can read far too low. For 17 films of silicon nitride, silicon and carbon at room temperature, it gave a median 0.7 of the measured value, and 0.4 to 1.0 for eight in ten. It told them apart no better than one constant does. Hydrogenated silicon came out at a third of the measured value, and a bulk diamond-like carbon at under a tenth. Three carbon films read 0.8 to 1.5 at room temperature, and 0.4 to 0.9 at 100 K.", "cautions": ["Some of these results are doubtful; see the notes after them."], "at_300_k_w_per_m_k": 0.634, "along_x_y_and_z_at_300_k_w_per_m_k": [0.572, 0.657, 0.674], "by_temperature_w_per_m_k": {"100 K": 0.393, "150 K": 0.511, "200 K": 0.575, "250 K": 0.612, "300 K": 0.634, "400 K": 0.659, "500 K": 0.671, "600 K": 0.678}, "notes_on_the_results": {"cautions": ["In this cell, halving or doubling the Gaussian changes the value at 100 K by 11%."]}}, "run_times": ["r²SCAN+rVV10 relaxation, perturbation theory and Allen–Feldman sums in our DFT code (100 atoms): 2,173 s on 16 vCPUs (AMD EPYC)."]}